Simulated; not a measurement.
{"formula": "Zn3Mn9O16", "space_group": "P-4m2", "property": "Bader charges", "method": {"name": "r²SCAN+U (U = 1.7 eV on Mn), with Bader's analysis of the density", "program": "our DFT code", "known_error": "In our tests on over 100 crystals, our DFT code's and VASP's mean charges of an element differed by 0.01 e in the median, and by about 0.3 e at most, in perchlorates, where our DFT code's match a calculation with all the electrons."}, "notes": ["Sites are numbered by element in the order of the structure's list, and are given only where an element's atoms differ by 0.05 e or more.", "A Bader charge is not an oxidation state: in a salt it's usually smaller, and in an alloy it also counts how the atoms share the space.", "Our own script averages the atoms' charges, and gives any maximum of the density on a bond between two like atoms of a non-metal or metalloid to those atoms.", "The remaining notes are on the crystal's structure and ground state.", "In our tests on oxides, the gap in r²SCAN with a U missed measured ones by 0.5 eV on average, and was about as often too wide as too narrow.", "r²SCAN+U can choose the wrong magnetic order, or give one to a crystal that really has none."], "caution": "The crystal's structure or ground state is in some doubt; see the notes after the results.", "values": {"mean_charges_e": {"Zn": 1.35, "Mn": 1.78, "O": -1.25}, "charges_of_unlike_sites_e": {"Mn1": 1.54, "Mn2": 1.81, "Mn3": 1.81}, "mean_basin_volumes_Å3": {"Zn": 10.8, "Mn": 8.4, "O": 12.4}}, "structure": {"cell": {"a": 5.735, "c": 9.323}, "sites": [["Zn", "1a", 0, 0, 0], ["Zn", "2g", 0, 0.5, 0.2489], ["Mn", "1c", 0.5, 0.5, 0.5], ["Mn", "4j", 0.2489, 0, 0.3721], ["Mn", "4k", 0.2496, 0.5, 0.8763], ["O", "4j", 0.2271, 0, 0.6207], ["O", "4j", 0.2738, 0, 0.1278], ["O", "4k", 0.2222, 0.5, 0.635], ["O", "4k", 0.2742, 0.5, 0.1204]], "relaxed_in": "r²SCAN+U (U = 1.7 eV on Mn)", "starting_structure": "a calculated one from the Materials Project"}, "ground_state": {"method": "r²SCAN+U", "program": "our DFT code", "energy_above_hull_meV_per_atom": 0, "magnetic_order": "ferrimagnetic", "kind_of_order_is_decided_in_this_method": false}, "notes_on_the_results": {"notes": ["The remaining notes are on the crystal's structure and ground state.", "The magnetic order is undecided, since most of the net moment is that of Mn spins, alone or in chains or layers, on which the other spins' couplings largely cancel, and no order was obtained that differs only in that these alternate.", "In its magnetic order, a distortion strains the crystal by up to 0.4% and shifts atoms by up to 0.01 Å, which is averaged out in the structure that is given."]}, "run_times": {"this_property": ["Our DFT code, r²SCAN+U single point with Bader charges (28 atoms, 128 k-points, spin-polarised): 2.0 min on 16 vCPUs (AMD EPYC)."]}}